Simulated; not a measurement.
{"material": "amorphous HfO₂", "defect": "Pb in place of Hf", "method": "These results are calculated by density functional theory, in the hybrid HSE06 unless a key names another functional. The film is modelled by 6 periodic cells, with no surface, which were chosen from 12 for a low energy and a wide gap. First the learned potential PET-MAD-S 1.6 quenched them from the melt at about 70 K/ps, with springs to keep hot anions from pairing. r²SCAN then aged each by keeping whichever of over 100 local disturbances lowered it, and r²SCAN+rVV10 relaxed it to zero stress. Plain r²SCAN then relaxed its atoms once more. Each site is a random Hf atom of a cell. The film only relaxes about the defect, and isn't melted or annealed with it, so an impurity that was there during growth may be bonded otherwise. Our plane-wave PAW DFT code relaxed each charge at fixed volume and spin, first in r²SCAN (500 eV) from distorted starts and from the neighbouring charges' structures, and then in HSE06 (450 eV) from the best of those, at Γ. Spin–orbit coupling and zero-point motion are left out. Charged cells have Kumagai and Oba's correction, and vertical levels that of Gake et al., both in our own code, with the film's dielectric constants from perturbation theory in r²SCAN, at Γ in one to three of its cells.", "known_error": "In our tests, mostly on vacancies, H and main-group guests in oxides and nitrides, a site's thermodynamic level in HSE06 moved by 0.05 eV in VASP at the same structures (root mean square), by 0.2 in a cell four times as large, and by 0.2 with 60% more starts, which moved a mean of six sites by 0.1. Most hardly moved, and a few by 1 eV or more. Those starts moved HSE06's vertical levels by 0.4 eV, and formation energies in both HSE06 and r²SCAN by 0.2, apart from two sites in Si₃N₄. Where we compared them, HSE06's gaps of such cells lay from about 1.5 eV under measured ones (SiO₂ and AlN) to about 1 over (Nb₂O₅), so whether a level near an edge is in a real film's gap isn't settled.", "check_against_measurements": "In HSE06, eleven vertical levels in amorphous oxides were 0.9 eV from measured absorption, photoemission and detrapping energies (root mean square), which misses our bar of 0.6, though an absorption also has the attraction that these leave out. The error in a change was 1.2 eV, against 2.1 for predicting none. HSE06's thermodynamic levels in two silicate glasses failed against redox potentials in melts: under 80% of pairs were in order, and changes were worse than predicting none. A melt compensates each charge and these cells don't, and the errors follow the defect's charge, by about 1 eV for each unit.", "definitions": "A level is the Fermi level at which two relaxed charges are equal in energy, whatever barrier lies between them. A vertical level keeps the atoms of its first charge, and has no attraction between electron and hole. Each method's edges are its own highest filled and lowest empty levels of the same cell with nothing added. They can be tail states, and they and the film's own traps can lie on the miscoordinated atoms that a fast quench leaves. U is the level at which a charge gains an electron less that at which it loses one. It is given only at sites where every carrier is on or beside the defect, and the spin on the Pb changes in both steps with no bond between anions made or broken, so its mean needn't be the difference of the mean levels. A carrier counts as spread if under about half of it lies in a sphere of 15 atoms' volume. So small a cell can't hold a shallow, hydrogen-like state. A state with no unpaired electron is spin-restricted. Each method has its own state of each charge, which is the lowest that it found, except that one with a spread carrier has to be 0.7 eV lower to count, and one with a carrier trapped elsewhere 0.5 eV. Charges that weren't tried can be lower, as the film itself can trap further carriers. A bond is any contact within 0.45 Å of the covalent radii's sum that no third atom bridges at over 80°. Formation energies have the Fermi level at the method's own valence edge, and exchange atoms with fcc Pb and hcp Hf. They leave out what the glass itself gained, where undoing the defect shows a gain. If the Pb held all the change, its formal valence would be the charge plus 4. An atom's spin or share is that in its Voronoi cell.", "charges_tried": ["+1", "0", "−1", "−2"], "site": "3 of 6", "place_angstrom": [5.57, 2.1, 8.78], "bonds_of_the_Hf_that_was_there_in_r2scan": "O at 1.98, O at 2.01, O at 2.03, O at 2.06, O at 2.06 Å", "the_host_cells_atoms_by_number_of_bonds_in_r2scan": {"Hf": {"5": 1, "6": 13, "7": 21, "8": 1}, "O": {"2": 1, "3": 49, "4": 21, "5": 1}}, "structure_before_relaxing_made_from_the_r2scan_host": {"lattice_angstrom": [[10.938, -0.028, -0.03], [-0.025, 11.198, -0.152], [-0.032, -0.155, 10.97]], "positions_angstrom": {"Hf1": [6.68, 6.66, 3.52], "Hf2": [5.98, 1.16, 1.39], "Hf3": [10.53, 9.28, 6.73], "Hf4": [8.79, 0.35, 9.76], "Hf5": [5.12, 8.15, 1.07], "Hf6": [5.06, 5.29, 9.14], "Hf7": [2.03, 9.23, 1.51], "Hf8": [10.78, 1.2, 7.3], "Hf9": [0.88, 11.02, 4.26], "Hf10": [2.1, 4.07, 8.31], "Hf11": [7.64, 8.37, 9.2], "Hf12": [6.44, 10.15, 6.79], "Hf13": [2.28, 2.23, 1.56], "Hf14": [10.41, 8.07, 0.11], "Hf15": [1.04, 5.84, 5.53], "Hf16": [10.15, 6.3, 8.27], "Hf17": [4.31, 5.18, 5.21], "Hf18": [4.87, 4.41, 1.29], "Hf19": [6.79, 6.37, 6.71], "Hf20": [10.22, 4.42, 2.96], "Hf21": [9.7, 7.99, 3.35], "Hf22": [2.2, 5.89, 10.92], "Hf23": [1.15, -0.02, 10.28], "Hf24": [4.48, 10.11, 9.85], "Hf25": [7.17, 3.62, 3.73], "Hf26": [3.73, 8.35, 4.34], "Hf27": [1.99, 2.65, 5.27], "Hf28": [8.8, 1.16, 4.87], "Hf29": [8.14, 5.59, 0.51], "Hf30": [3.17, 10.43, 6.83], "Hf31": [6.45, 10.24, 3.34], "Hf32": [9.12, 10.87, 1.59], "Hf33": [5.0, 1.33, 5.14], "Hf34": [8.44, 3.49, 8.12], "Hf35": [10.64, 3.07, 10.77], "O36": [4.13, 3.11, 4.81], "O37": [10.12, 0.3, 3.44], "O38": [2.72, 10.81, 8.86], "O39": [5.93, 8.7, 10.24], "O40": [3.45, 8.84, 10.97], "O41": [2.77, 8.72, 6.07], "O42": [6.44, 3.84, 8.11], "O43": [6.55, 6.6, 8.76], "O44": [6.88, 2.2, 5.1], "O45": [9.47, 10.98, 6.2], "O46": [2.85, 4.48, 1.15], "O47": [9.28, 4.02, 1.08], "O48": [10.67, 6.25, 3.95], "O49": [9.57, 6.83, 1.56], "O50": [7.49, 10.39, 8.51], "O51": [5.23, 0.78, 10.31], "O52": [7.72, 0.53, 11.42], "O53": [2.3, 9.81, 3.5], "O54": [0.19, 7.32, 6.65], "O55": [2.79, 6.46, 4.64], "O56": [10.61, 10.83, 8.56], "O57": [3.47, 7.97, 2.3], "O58": [5.57, 10.28, 1.34], "O59": [8.95, 9.64, -0.3], "O60": [5.37, 0.91, 7.2], "O61": [8.14, 7.46, 4.57], "O62": [7.1, 8.33, 7.02], "O63": [10.7, 9.17, 4.68], "O64": [1.09, 4.36, 10.06], "O65": [9.1, 3.02, 3.86], "O66": [0.47, 6.8, 9.77], "O67": [8.19, 9.33, 2.62], "O68": [4.89, 10.07, 5.2], "O69": [5.29, 7.09, 5.11], "O70": [1.27, 7.32, 1.15], "O71": [0.41, 4.92, 7.39], "O72": [1.51, 1.97, 10.61], "O73": [8.54, 5.43, 7.22], "O74": [4.37, 6.29, 0.14], "O75": [7.69, 0.67, 2.88], "O76": [10.01, 2.09, 9.04], "O77": [4.01, 3.38, 8.98], "O78": [9.32, 4.5, 9.63], "O79": [0.77, 4.07, 4.46], "O80": [5.13, 5.16, 3.13], "O81": [9.46, 8.28, 8.15], "O82": [4.26, 2.41, 1.27], "O83": [7.54, 1.86, 9.11], "O84": [6.68, 6.8, 1.4], "O85": [0.9, 9.48, -0.3], "O86": [7.26, 10.9, 5.1], "O87": [6.61, 5.03, 5.09], "O88": [9.15, 2.34, 6.62], "O89": [2.61, 4.49, 6.27], "O90": [5.66, 8.41, 3.12], "O91": [1.95, 1.58, 3.46], "O92": [3.05, 0.81, 5.67], "O93": [2.23, 11.33, 0.97], "O94": [5.2, 0.71, 3.31], "O95": [0.23, 1.56, 5.35], "O96": [3.02, 5.78, 8.99], "O97": [1.09, 10.68, 6.47], "O98": [4.92, 5.58, 7.08], "O99": [10.31, 0.84, 0.31], "O100": [0.56, 3.38, 1.78], "O101": [10.72, 9.29, 1.93], "O102": [6.3, 4.62, -0.23], "O103": [8.11, 5.24, 2.87], "O104": [4.79, 9.66, 7.92], "O105": [6.48, 3.09, 1.97], "O106": [8.74, 6.89, 10.13], "O107": [1.59, 2.31, 7.4], "Pb108": [5.57, 2.1, 8.78]}}, "gap_in_hse06_ev": 5.76, "gap_in_r2scan_ev": 4.62, "levels": [{"charges": "+1/0", "above_valence_edge_in_hse06_ev": 0.61, "below_conduction_edge_in_hse06_ev": 5.14, "above_valence_edge_in_r2scan_ev": 0.23, "notes_on_hse06": ["Here the spin changes on the atoms beside the Pb, and hardly on the Pb itself."]}, {"charges": "0/−1", "above_valence_edge_in_hse06_ev": 2.72, "below_conduction_edge_in_hse06_ev": 3.03, "above_valence_edge_in_r2scan_ev": 1.86}, {"charges": "−1/−2", "above_valence_edge_in_hse06_ev": 2.28, "below_conduction_edge_in_hse06_ev": 3.48, "above_valence_edge_in_r2scan_ev": 1.5}, {"charges": "0/−2", "above_valence_edge_in_hse06_ev": 2.5, "below_conduction_edge_in_hse06_ev": 3.26, "above_valence_edge_in_r2scan_ev": 1.68}], "vertical_levels": [{"from_charge": "+1", "to_charge": "0", "above_valence_edge_in_hse06_ev": 2.16, "below_conduction_edge_in_hse06_ev": 3.6}, {"from_charge": "0", "to_charge": "−1", "above_valence_edge_in_hse06_ev": 4.1, "below_conduction_edge_in_hse06_ev": 1.66}, {"from_charge": "−1", "to_charge": "0", "above_valence_edge_in_hse06_ev": 1.41, "below_conduction_edge_in_hse06_ev": 4.35}, {"from_charge": "−1", "to_charge": "−2", "above_valence_edge_in_hse06_ev": 3.55, "below_conduction_edge_in_hse06_ev": 2.21}, {"from_charge": "−2", "to_charge": "−1", "above_valence_edge_in_hse06_ev": 0.68, "below_conduction_edge_in_hse06_ev": 5.07}], "u_by_charge_in_hse06_ev": {"−1": -0.45}, "states_in_hse06": [{"charge": "+1", "unpaired_electrons": 1, "carriers": "on or beside the defect", "lowest_of_the_charges_tried_at_fermi_levels": "below 0.61 eV", "formation_energy_in_r2scan_ev": 8.09, "correction_included_in_hse06_ev": 0.02, "bonds_of_the_added_Pb": "O at 2.04, O at 2.06, O at 2.09, O at 2.10, O at 2.25 Å", "atoms_with_most_spin": [{"atom": "O42", "spin": 0.48, "from_the_added_atom_angstrom": 2.2, "bonds": "Hf at 2.12, Pb at 2.25, Hf at 2.26 Å"}, {"atom": "O98", "spin": 0.46, "from_the_added_atom_angstrom": 3.7, "bonds": "Hf at 2.10, Hf at 2.14, Hf at 2.14 Å"}], "other_minima": [{"uncorrected_energy_over_this_in_hse06_ev": -0.27, "unpaired_electrons": 1, "carriers": "some trapped elsewhere in the film"}], "unpaired_electrons_tried_in_either_method": [1], "starts": {"HSE06": 3, "r²SCAN": 15}, "largest_force_ev_per_angstrom": 0.009, "relaxed_positions_of_atoms_that_moved_over_0.15_angstrom": {"O51": [5.18, 0.63, 10.38], "O60": [5.24, 0.81, 7.19], "O77": [4.01, 3.46, 9.11], "O98": [5.1, 5.32, 7.08]}}, {"charge": "0", "unpaired_electrons": 0, "lowest_of_the_charges_tried_at_fermi_levels": "above 0.61 eV and below 2.50 eV", "formation_energy_in_r2scan_ev": 8.32, "bonds_of_the_added_Pb": "O at 2.06, O at 2.06, O at 2.11, O at 2.11, O at 2.15 Å", "unpaired_electrons_tried_in_either_method": [0], "starts": {"HSE06": 2, "r²SCAN": 8}, "largest_force_ev_per_angstrom": 0.024, "relaxed_positions_of_atoms_that_moved_over_0.15_angstrom": {"O60": [5.25, 0.79, 7.17]}}, {"charge": "−1", "unpaired_electrons": 1, "carriers": "on or beside the defect", "formation_energy_in_r2scan_ev": 10.18, "correction_included_in_hse06_ev": 0.14, "bonds_of_the_added_Pb": "O at 2.15, O at 2.19, O at 2.25, O at 2.25, O at 2.36 Å", "atoms_with_most_spin": [{"atom": "Pb108", "spin": 0.29}, {"atom": "O77", "spin": 0.2, "from_the_added_atom_angstrom": 2.2, "bonds": "Hf at 2.10, Hf at 2.11, Pb at 2.19 Å"}, {"atom": "O83", "spin": 0.12, "from_the_added_atom_angstrom": 2.2, "bonds": "Hf at 2.05, Hf at 2.08, Pb at 2.15 Å"}, {"atom": "O60", "spin": 0.12, "from_the_added_atom_angstrom": 2.3, "bonds": "Hf at 2.07, Hf at 2.18, Pb at 2.25, Hf at 2.39 Å"}], "unpaired_electrons_tried_in_either_method": [1], "starts": {"HSE06": 1, "r²SCAN": 13}, "largest_force_ev_per_angstrom": 0.033, "relaxed_positions_of_atoms_that_moved_over_0.15_angstrom": {"Hf24": [4.46, 9.98, 9.77], "O42": [6.51, 4.03, 8.08], "O51": [5.18, 0.54, 10.45], "O58": [5.67, 10.2, 1.43], "O60": [5.18, 0.63, 7.06], "O68": [4.95, 9.98, 5.08], "O77": [3.91, 3.55, 9.15], "O104": [4.75, 9.49, 7.86]}}, {"charge": "−2", "unpaired_electrons": 0, "carriers": "on or beside the defect", "lowest_of_the_charges_tried_at_fermi_levels": "above 2.50 eV", "formation_energy_in_r2scan_ev": 11.68, "correction_included_in_hse06_ev": 0.42, "bonds_of_the_added_Pb": "O at 2.24, O at 2.38, O at 2.42, O at 2.46 Å", "other_minima": [{"uncorrected_energy_over_this_in_hse06_ev": 0.05, "unpaired_electrons": 0}], "unpaired_electrons_tried_in_either_method": [0, 2], "starts": {"HSE06": 2, "r²SCAN": 19}, "largest_force_ev_per_angstrom": 0.035, "relaxed_positions_of_atoms_that_moved_over_0.15_angstrom": {"Hf6": [4.92, 5.26, 9.2], "Hf8": [10.87, 1.33, 7.27], "Hf10": [1.88, 3.92, 8.45], "Hf12": [6.33, 10.01, 6.73], "Hf16": [10.25, 6.48, 8.24], "Hf19": [6.78, 6.17, 6.88], "Hf24": [4.42, 9.98, 9.76], "Hf29": [8.12, 5.62, 0.35], "Hf34": [8.65, 3.67, 8.04], "Hf35": [10.47, 3.05, 10.71], "O42": [6.73, 4.11, 7.99], "O43": [6.51, 6.57, 8.91], "O50": [7.35, 10.45, 8.47], "O51": [5.08, 0.5, 10.54], "O56": [10.56, 11.14, 8.63], "O58": [5.65, 10.16, 1.48], "O60": [5.09, 0.58, 7.05], "O64": [1.02, 4.43, 10.27], "O68": [4.99, 9.91, 5.05], "O73": [8.71, 5.6, 7.17], "O76": [10.83, 2.82, 8.63], "O78": [9.34, 4.68, 9.66], "O81": [9.5, 8.45, 8.12], "O83": [8.52, 2.15, 9.45], "O92": [2.98, 0.68, 5.42], "O96": [2.89, 5.72, 9.06], "O103": [8.15, 5.2, 3.05], "O104": [4.69, 9.45, 7.85], "O107": [1.85, 2.22, 7.25]}}]}